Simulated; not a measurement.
{"fragment": "SiCl4", "formula": "SiCl4", "covered_by": "Si*, 14 in the cell, or 13.4 a nm²", "face": "δ-Ni₂Si(100)", "about": "Part of a network of reactions for the thermal atomic layer deposition of Ni2Si on itself. The slab was cut from the crystal at rev-vdW-DF2's lattice (a = 5.016, b = 3.715, c = 7.040 Å), and is 6.9 Å thick, with its lowest 44% of atoms held and Ni outermost. In rev-vdW-DF2 it had the lowest surface energy, by only 1 to 3%, of 57 endings of 9 low-index faces that aren't polar, each in its smallest cell, at chemical potentials midway between those of the film's equilibria with its two neighbouring solids. In rev-vdW-DF2's tests of this slab with Cl, CO and an adatom, a finer k-mesh than the energies' moved an energy of adsorption by up to 0.007 eV (0.5%), a wider cell (where the site was the same) by 0.009 eV (0.7%), and more held layers by 0.07 eV (5.0%), where the percentages are of those energies' mean size. The film is taken to be this form of the crystal, though it may grow in another, or be amorphous.", "method": "Plane-wave PAW DFT in our DFT code. rev-vdW-DF2 made the structures and vibrations, from starts that learned potentials proposed, and r²SCAN+rVV10, optB88-vdW and RPBE are single points on those structures. optB88-vdW is close kin to rev-vdW-DF2, so their agreement shows little. RPBE has no dispersion, so it binds large fragments too weakly, to the slab and to each other. A star marks what is adsorbed. Energies are electronic, with no zero-point energy unless they say so. PET-MAD ran with D3 dispersion. The slab is Ni48Si24, with its lowest 32 atoms held, in a cell of 1.05 nm² by 27.5 Å, with a dipole correction. Its k-mesh is 2×2 shifted for structures and 3×3 for energies, which are extrapolated from a Gaussian smearing of 0.2 eV. Each energy had a search for lower electronic states. rev-vdW-DF2's also tested for a magnet, and the other methods have spin only where it found one. In a bond or a structure the slab's atoms are marked (s) and the layer's (l), and z is from the slab's highest atom under the layer alone. Atoms count as bonded within 1.22 times the sum of their covalent radii plus 0.1 Å, and hollows of different stacking aren't told apart. Wavenumbers are with the slab held still, so by the reduced mass the stretch of a bond to one of its atoms is too low, by up to about half where that atom is much the lighter. The layer is held still too, so the stretch of a heavy atom's bond to one of its light atoms can be several times too low. The layer serves as the surface. Its atoms stay near their places in the lowest arrangement found in which all touch the slab, and none of the slab's moves by over about 1.8 Å. Each energy is taken against that layer alone. Whatever the equation names is added to the whole layer. Whether such a layer would form, or last at a process's temperature, isn't tested here.", "the_layer_alone_in_rev-vdW-DF2": {"copies_by_their_bonds": {"Si to 2 Ni": 4, "Si to 3 Ni and 2 Si": 4, "Si to 2 Ni and 1 Si": 2, "Si to 3 Ni and 1 Si": 2, "Si to 1 Ni": 2}, "contacts_of_bonding_length_between_copies": {"Si–Si": 18}}, "known_errors": ["Against 9 binding energies of H, O and small molecules on Ru, Rh and Ir, derived from measurements, the mean absolute error was 0.33 eV (29% of the mean size) in rev-vdW-DF2, 0.49 (43%) in r²SCAN+rVV10, 0.33 (29%) in optB88-vdW and 0.29 (25%) in RPBE. In rev-vdW-DF2, all of them were too strong. RPBE's error is mostly that of NH₃ and two alkanes, which it binds too weakly or not at all. In rev-vdW-DF2, 7 differences between them of over 0.2 eV (0.61 on average) were 25% off, and 100% had the right sign. So rev-vdW-DF2 missed our pass mark (0.2 eV and 25%, with differences under 50% off and 85% right in sign). Trends between faces are barely tested. No measured case had a halogen, a precursor or a large ligand, or was on Mo or a compound.", "That check is of clean faces. Among spectators only two values were checked, water's binding among O on Ru and CO's barrier to burning among O on Rh (with 0.44 of a layer, against the measured 0.5), and the mean absolute error was 0.18 eV (20% of the mean size) in rev-vdW-DF2, 0.33 (37%) in r²SCAN+rVV10, 0.18 (21%) in optB88-vdW and 0.27 (30%) in RPBE. These are too few for a pass.", "A lower arrangement may exist. A fragment that is no step's reactant has seldom had such a start.", "Of 161 random states and tops on covered faces, a search twice as long from another seed found one lower by over 0.1 eV for 29 (18%), by 1.12 eV at most, and only a higher one for 25. It found one for 1 of the 2 that had none.", "In 14 random cases with no spin in the narrower cells, VASP's r²SCAN+rVV10 gave the saddles' heights over their two ends within 0.008 eV of this program's on average (1.0% of their mean size), and 0.04 eV at worst."], "search": "The learned potential PET-MAD relaxed 112 starts, and then 96 changes to the lowest. The starts brought the free molecule down onto the layer, so a lower form may lie behind a barrier. Another learned potential relaxed the lowest again, with more starts. DFT relaxed 5 of the proposed structures.", "reaction": "SiCl4(g) → SiCl4*", "its_energy_eV": {"covered": {"rev-vdW-DF2": -0.44, "r²SCAN+rVV10": -0.45, "optB88-vdW": -0.55, "RPBE": 0.26, "range": "0.81 eV, 191% of their mean size (0.11 eV without RPBE)", "signs": "differ, but only by RPBE's"}, "clean": {"rev-vdW-DF2": -0.95, "r²SCAN+rVV10": -1.14, "optB88-vdW": -0.99, "RPBE": 0.09}}, "rise_from_the_clean_face_eV": {"rev-vdW-DF2": 0.51, "r²SCAN+rVV10": 0.7, "optB88-vdW": 0.43, "RPBE": 0.17, "range": "0.53 eV, 117% of their mean size (0.27 eV without RPBE)", "signs": "agree"}, "in_rev-vdW-DF2": {"bonded": "no bond to the slab", "bonded_on_the_clean_face": "Cl to 1 Ni (×2)", "bonds_to_the_slab_Å": "none, and the nearest contact is 3.57 Å", "own_bonds_Å": {"Cl1–Si2": 2.03, "Si2–Cl3": 2.04, "Si2–Cl4": 2.04, "Si2–Cl5": 2.04}, "bader_charge_e": -0.05, "bader_charges_e": {"Cl1": -0.71, "Si2": 2.86, "Cl3": -0.73, "Cl4": -0.73, "Cl5": -0.73}, "work_function_eV": {"the_layer_alone": 4.92, "with_it": 4.8}, "wavenumbers_cm-1": "11 19 25 27 32 35 138 140 205 207 207 393 577 577 596", "structure_Å": "Cl1 0.00 0.00 7.21; Si2 0.02 0.01 5.18; Cl3 0.55 -1.84 4.50; Cl4 1.35 1.39 4.50; Cl5 -1.84 0.48 4.48"}, "notes": ["SiCl4* is bound differently on the clean face (Cl to 1 Ni (×2)), so the two faces' values are of unlike states."], "run_times": ["a search for a fragment's layers with the learned potential PET-MAD (97 atoms): 3,870 s on 16 vCPUs (AMD EPYC).", "anneals by molecular dynamics, and relaxations with a learned potential, and not DFT (86 atoms): 100 s on one shared H100.", "relaxations with a learned potential, and not DFT, 2 runs (86 to 91 atoms): 1 to 10 s each on one shared H100.", "rev-vdW-DF2 relaxation of a slab in our DFT code, 9 runs (86 to 91 atoms): 56 to 333 s each on 16 vCPUs (AMD EPYC, Intel Xeon).", "rev-vdW-DF2 single point on a slab in our DFT code, with a search for lower electronic states, 4 runs (86 to 91 atoms): 29 to 403 s each on 16 vCPUs (AMD EPYC, Intel Xeon).", "a search for a fragment's poses with the learned potential PET-MAD (91 atoms): 736 s on 16 vCPUs (AMD EPYC).", "r²SCAN+rVV10 single point on a slab in our DFT code, with a search for lower electronic states, 2 runs (86 to 91 atoms): 214 to 289 s each on 16 vCPUs (AMD EPYC, Intel Xeon).", "optB88-vdW single point on a slab in our DFT code, with a search for lower electronic states, 2 runs (86 to 91 atoms): 109 to 170 s each on 16 vCPUs (Intel Xeon).", "RPBE single point on a slab in our DFT code, with a search for lower electronic states, 2 runs (86 to 91 atoms): 43 to 68 s each on 16 vCPUs (AMD EPYC, Intel Xeon).", "rev-vdW-DF2 force constants of an adsorbate by finite differences in our DFT code (91 atoms): 658 s on 16 vCPUs (Intel Xeon)."]}